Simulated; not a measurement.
{"subject": "A step of wet etching: the Ga–N bond of GaCl₂(H₂O)–NHGa(OH)₂(H₂O), attacked in water by F⁻, with 3 further water molecules", "context": "The cluster is a free molecule that stands for one site of GaN, with no lattice to hold it. A metal starts with at most four neighbours here, fewer than it has in many solids, and so may react far more easily than its film. Its levels include its uptake of water, which is taken to be fast, so they aren't like for like with a nonmetal's. It can take up only the case's own few waters, which it shares with any second metal, so it may still have too few. The etchant is met in ammonium fluoride and buffered HF. Clusters and etchants are crossed systematically, so this needn't be a workable etch, and one step's rate isn't a film's etch rate.", "cluster_smiles": "[OH][Ga]([OH])(<-[OH2])[NH:2][Ga:1](<-[OH2])([Cl])[Cl]", "etchant_smiles": "[F-:3]", "numbered_atoms": "1 is the centre, 2 leaves it, and 3 or an atom like it attacks. Protons on N, O, S and halogens are free to move, so the names are of the starting forms.", "total_charge": -1, "method": {"search": "A learned potential (OrbMol-v2), with a correction for the solvent that we fitted to DFT, searched at random for the complexes, intermediates and saddles, with protons passing directly or by way of the other molecules. It kept only paths on which the named etchant breaks the named bond, though a water may bind the centre too, and which leave the cluster's other bonds whole. So an attack by another of the molecules, on another bond or on a capping group may be faster. It also left out structures with a further bridge to a metal, which can be much lower. Most of that search ran on a quicker network that we taught to copy the potential, which then refined the lowest. A second search tried more of the waters on each metal, and other ways of sharing them and their protons, at the minima and saddles of the likelier paths, and a third did so again at those that then seemed to decide the barrier. DFT converged those that seemed clearly lower, and ωB97M-V chose among them. B3LYP-D4 binds each of a metal's ligands about 10 kJ/mol more weakly than ωB97M-V. That, and its liking for H₃O⁺, were then allowed for in choosing those forms, the paths and the side wells. All structures are closed shells, so no path by way of radicals, or of the solid's own electrons and holes, was searched.", "structures_and_vibrations": "B3LYP-D4 in PySCF, in a C-PCM continuum of water with SMD's radii (but at least 2 Å for metals), then converged the lowest candidates, followed each saddle downhill to both its ends by relaxations in short steps, and gave the vibrations, by differences of its forces. Its basis is def2-SVP on H to F, and def2-TZVP on heavier atoms without the main groups' f functions, with diffuse functions on N, chalcogens and halogens. Every structure, vibration and energy here is from DFT or beyond. ", "energies": "Final energies are single points by PySCF, in the def2-TZVPD basis with density fitting, in SMD's continuum of water at 25 °C, with SMD18's radii for Br and I and at least 2 Å for each metal. Elements past Kr have def2's scalar-relativistic core potentials, and there is no other relativity, no spin–orbit coupling and no counterpoise correction. The second continuum is C-PCM, with 1.2 times the van der Waals radii (1.32 Å for H, and at least 2.4 Å for metals) and no surface tensions. The values in a vacuum are on the same structures. There most ions with two or more negative charges don't bind their last electrons, which only the basis holds in. CCSD(T) is a composite estimate of its basis limit in a vacuum, with ωB97M-V's solvation energy added: Hartree–Fock in quadruple zeta, MP2's correlation extrapolated from triple and quadruple zeta (both by PySCF), and Psi4's DLPNO-CCSD(T) less its local MP2 in triple zeta, with its normal cut-offs, but for a tight one on pairs and looser ones on triples. The bases are jun-cc-pV(n+d)Z for H, B to F and Al to Cl, cc-pwCVnZ for the d block, and aug-cc-pwCVnZ less its highest diffuse shell for the heavier p block, with core potentials from Cu on. The d block's outer cores and the heavier p block's d shells are correlated, and other cores are frozen. On 14 small reactions of ours, the local approximation was 0.014 eV (0.6% of their mean size) from canonical CCSD(T) on average, and at most 0.04 eV (3%), and bound every complex a little too weakly.", "charges_and_bond_orders": "Charges, Wiberg's bond orders (both in intrinsic atomic orbitals) and frontier levels are ωB97M-V's in SMD. Atoms are numbered by their lines in that point's own structure, and angles are in degrees.", "free_energies": "A free energy adds to each method's energy the zero-point and thermal terms of a rigid rotor and harmonic oscillator, with Grimme's free-rotor entropy for soft modes, at 1 mol/L. Each state is the lowest arrangement that was found for it, with no symmetry number or entropy of conformers, so values are for one bond. Changes of conformer and of hydrogen bonds, the moves of protons away from an intermediate's centre or within the reactants' and products' complexes, and a metal's uptake of water are all taken to be fast.", "barriers_and_rates": "The barrier is the largest rise in free energy along the path, from the separate reactants, their complex, or any intermediate that is reached before that rise's top. B3LYP-D4, with estimated thermal terms, judges which minima off the path are so reached. But where such a minimum seemed deep enough to raise the barrier, and its way in lay within about 30 kJ/mol of that top, ωB97M-V at 25 °C settles it for all methods. Every method's barrier is along the path that is lowest by ωB97M-V, which needn't be its own lowest. Rates are Eyring's, with no tunnelling or recrossing. The continuum is that of pure water at 25 °C at every temperature, which is a rough stand-in for a hot or concentrated bath, and its own entropy is counted in the energy. Bringing molecules together costs a gas's entropy here, so a barrier from the separate reactants probably grows too fast with temperature, by roughly 15 kJ/mol in 100 K, and these rates give no reliable activation energy."}, "known_errors": "These calculations missed their check against measurements, in every method. On 31 measured rates of molecules in water, ωB97M-V's barriers are 13 kJ/mol (17%) off on average, which is over a hundredfold in rate. It orders 49 of 53 clearly different pairs of molecules' rates rightly, but its differences are about as far off as the measured ones are large. Against 19 etch rates of Si, Ge and their compounds, each taken as one site's barrier, it's 27 kJ/mol (30%) off, and orders only 16 of 21 clear pairs rightly, so it doesn't predict selectivities. Its 22 activation energies are 30 kJ/mol (51%) too low on average. No molecule tested an oxidation, fluoride's attack on Si, or any bond of Si or Ge but Si–O, and nothing tested HfO₂, ZrO₂, a low-k film or any III–V compound but AlN. For metals, ωB97M-V's barriers are 15 kJ/mol (29%) too low on average for eight exchanges on dissolved Al and Ga. Against nine etch rates of metals' oxides they are 44 (54%) too low, and order only 8 of 14 clear pairs rightly. In our own tests, three new searches in place of the one, with an earlier and less thorough way of following them up, moved 102 barriers by 4 kJ/mol (6%) on average, 13 of them by over 10, and by at most 26. Converging and vibrating the structures again in a triple-zeta basis on every atom moved 21 smaller cases' barriers by 1.2 kJ/mol (1.4%) on average, and by at most 4. The forces leave out the grid's response. Adding it, on a finer grid, moved 34 structures' free energies by 0.3 kJ/mol on average (0.4% of a typical barrier), and by at most 3.", "separate_reactants": {"about": "The zero of every level is the cluster alone at 1 mol/L, and the etchant together with its waters at 1 mol/L, each in the continuum. The cluster's form has NH₂(Ga)(Ga) and OH(Ga) in place of the named form's NH(Ga)(Ga) and OH₂(Ga), since none was found that is clearly lower by ωB97M-V. Its metal has taken up no more water there, so the other levels include any that it then binds.", "cluster": {"centre": "Ga6", "centre's_charge": 1.06, "centre's_neighbours": [{"atoms": "Ga6–N5", "group": "NH₂(Ga), which leaves", "length_ang": 1.967, "bond_order": 0.54, "charge": -0.95, "hydrogen_bonds_accepted": 0}, {"atoms": "Ga6–O7", "group": "OH", "length_ang": 1.862, "bond_order": 0.61, "charge": -0.86, "hydrogen_bonds_accepted": 1, "angle_from_the_leaving_atom": 102}, {"atoms": "Ga6–Cl8", "group": "Cl", "length_ang": 2.211, "bond_order": 0.84, "charge": -0.42, "hydrogen_bonds_accepted": 0, "angle_from_the_leaving_atom": 110}, {"atoms": "Ga6–Cl9", "group": "Cl", "length_ang": 2.213, "bond_order": 0.82, "charge": -0.42, "hydrogen_bonds_accepted": 0, "angle_from_the_leaving_atom": 109}], "highest_filled_eV": -10.791, "lowest_empty_eV": 0.265}, "etchant_with_its_waters": {"molecules": "F⁻ + 3 H₂O", "highest_filled_eV": -11.043, "imaginary_modes_counted_as_real_per_cm": ["44i"]}}, "mechanism": "binding first: the metal takes a new group, beside its waters or in place of one, and the bond breaks afterwards", "lowest_path_found": [{"point": "the reactants' complex", "molecules": "Ga₂H₇NO₄Cl₂ + F⁻ + 3 H₂O", "free_energy_at_25_C_kJ_per_mol": {"ωB97M-V": 3.5, "PBE0-D3(BJ)": -1.7, "r²SCAN-D4": -7.5, "LC-ωPBE-D3(BJ)": 9.4, "ωB97M-V in C-PCM": -10.0}, "energy_without_thermal_terms_by_ωB97M-V_kJ_per_mol": -82.0, "centre": "Ga6", "centre's_charge": 1.04, "centre's_neighbours": [{"atoms": "Ga6–N5", "group": "NH₂(Ga), which leaves", "length_ang": 1.955, "bond_order": 0.55, "charge": -0.96, "hydrogen_bonds_accepted": 0}, {"atoms": "Ga6–O7", "group": "OH", "length_ang": 1.861, "bond_order": 0.6, "charge": -0.85, "hydrogen_bonds_accepted": 2, "angle_from_the_leaving_atom": 103}, {"atoms": "Ga6–Cl8", "group": "Cl", "length_ang": 2.22, "bond_order": 0.82, "charge": -0.42, "hydrogen_bonds_accepted": 0, "angle_from_the_leaving_atom": 110}, {"atoms": "Ga6–Cl9", "group": "Cl", "length_ang": 2.215, "bond_order": 0.83, "charge": -0.42, "hydrogen_bonds_accepted": 0, "angle_from_the_leaving_atom": 111}]}, {"point": "saddle 1", "what": "Between the two ends of its descents, Ga6–F10 forms, H17 moves from O11 to O4 and H22 moves from F10 to O11.", "unstable_mode_per_cm": "114i", "that_mode_mostly_changes": ["Ga6–F10", "F10–H22"], "free_energy_at_25_C_kJ_per_mol": {"ωB97M-V": 21.3, "PBE0-D3(BJ)": 19.1, "r²SCAN-D4": 6.2, "LC-ωPBE-D3(BJ)": 28.1, "ωB97M-V in C-PCM": 1.6}, "energy_without_thermal_terms_by_ωB97M-V_kJ_per_mol": -55.9, "centre": "Ga6", "centre's_charge": 1.03, "centre's_neighbours": [{"atoms": "Ga6–N5", "group": "NH₂(Ga), which leaves", "length_ang": 1.958, "bond_order": 0.54, "charge": -0.95, "hydrogen_bonds_accepted": 0}, {"atoms": "Ga6–O7", "group": "OH", "length_ang": 1.849, "bond_order": 0.65, "charge": -0.88, "hydrogen_bonds_accepted": 1, "angle_from_the_leaving_atom": 124}, {"atoms": "Ga6–Cl8", "group": "Cl", "length_ang": 2.296, "bond_order": 0.69, "charge": -0.49, "hydrogen_bonds_accepted": 1, "angle_from_the_leaving_atom": 99}, {"atoms": "Ga6–Cl9", "group": "Cl", "length_ang": 2.231, "bond_order": 0.81, "charge": -0.44, "hydrogen_bonds_accepted": 0, "angle_from_the_leaving_atom": 111}, {"atoms": "Ga6–F10", "group": "F", "length_ang": 2.529, "bond_order": 0.15, "charge": -0.64, "hydrogen_bonds_accepted": 1, "angle_from_the_leaving_atom": 78}], "other_changing_bonds": [{"atoms": "O4–H17", "length_ang": 1.514, "bond_order": 0.2}, {"atoms": "F10–H22", "length_ang": 1.237, "bond_order": 0.33}, {"atoms": "O11–H17", "length_ang": 1.038, "bond_order": 0.64}, {"atoms": "O11–H22", "length_ang": 1.127, "bond_order": 0.51}]}, {"point": "intermediate 1", "what": "an intermediate with the bond whole, and a new group other than water on the metal", "molecules": "Ga₂H₅NO₃Cl₂F⁻ + 4 H₂O", "free_energy_at_25_C_kJ_per_mol": {"ωB97M-V": -9.1, "PBE0-D3(BJ)": -8.4, "r²SCAN-D4": -14.5, "LC-ωPBE-D3(BJ)": 0.5, "ωB97M-V in C-PCM": -26.8}, "energy_without_thermal_terms_by_ωB97M-V_kJ_per_mol": -88.1, "centre": "Ga6", "centre's_charge": 1.09, "centre's_neighbours": [{"atoms": "Ga6–N5", "group": "NH₂(Ga), which leaves", "length_ang": 1.938, "bond_order": 0.57, "charge": -0.96, "hydrogen_bonds_accepted": 0}, {"atoms": "Ga6–Cl8", "group": "Cl", "length_ang": 2.208, "bond_order": 0.84, "charge": -0.42, "hydrogen_bonds_accepted": 0, "angle_from_the_leaving_atom": 112}, {"atoms": "Ga6–Cl9", "group": "Cl", "length_ang": 2.21, "bond_order": 0.81, "charge": -0.41, "hydrogen_bonds_accepted": 0, "angle_from_the_leaving_atom": 111}, {"atoms": "Ga6–F10", "group": "F", "length_ang": 1.833, "bond_order": 0.53, "charge": -0.61, "hydrogen_bonds_accepted": 1, "angle_from_the_leaving_atom": 108}]}, {"point": "saddle 2", "what": "Between the two ends of its descents, Ga6–N5 breaks.", "unstable_mode_per_cm": "73i", "that_mode_mostly_changes": ["N5–Ga6"], "free_energy_at_25_C_kJ_per_mol": {"ωB97M-V": 45.5, "PBE0-D3(BJ)": 48.6, "r²SCAN-D4": 37.2, "LC-ωPBE-D3(BJ)": 60.9, "ωB97M-V in C-PCM": 11.3}, "energy_without_thermal_terms_by_ωB97M-V_kJ_per_mol": -29.3, "centre": "Ga6", "centre's_charge": 1.09, "centre's_neighbours": [{"atoms": "Ga6–N5", "group": "NH₂(Ga), which leaves", "length_ang": 3.253, "bond_order": 0.07, "charge": -1.0, "hydrogen_bonds_accepted": 0}, {"atoms": "Ga6–O7", "group": "OH", "length_ang": 1.852, "bond_order": 0.62, "charge": -0.87, "hydrogen_bonds_accepted": 1, "angle_from_the_leaving_atom": 74}, {"atoms": "Ga6–Cl8", "group": "Cl", "length_ang": 2.245, "bond_order": 0.78, "charge": -0.47, "hydrogen_bonds_accepted": 0, "angle_from_the_leaving_atom": 172}, {"atoms": "Ga6–Cl9", "group": "Cl", "length_ang": 2.21, "bond_order": 0.81, "charge": -0.43, "hydrogen_bonds_accepted": 0, "angle_from_the_leaving_atom": 80}, {"atoms": "Ga6–F10", "group": "F", "length_ang": 1.832, "bond_order": 0.52, "charge": -0.61, "hydrogen_bonds_accepted": 1, "angle_from_the_leaving_atom": 71}]}, {"point": "the products' complex", "molecules": "GaH₆NO₃ + GaHOCl₂F⁻ + 3 H₂O", "free_energy_at_25_C_kJ_per_mol": {"ωB97M-V": -33.1, "PBE0-D3(BJ)": -30.9, "r²SCAN-D4": -40.0, "LC-ωPBE-D3(BJ)": -23.3, "ωB97M-V in C-PCM": -49.0}, "energy_without_thermal_terms_by_ωB97M-V_kJ_per_mol": -106.2, "centre": "Ga6", "centre's_charge": 1.08, "centre's_neighbours": [{"atoms": "Ga6–N5", "group": "NH₃(Ga), which leaves", "length_ang": 3.854, "bond_order": 0, "charge": -0.79, "hydrogen_bonds_accepted": 0}, {"atoms": "Ga6–O7", "group": "OH", "length_ang": 1.829, "bond_order": 0.68, "charge": -0.9, "hydrogen_bonds_accepted": 1}, {"atoms": "Ga6–Cl8", "group": "Cl", "length_ang": 2.216, "bond_order": 0.81, "charge": -0.44, "hydrogen_bonds_accepted": 0}, {"atoms": "Ga6–Cl9", "group": "Cl", "length_ang": 2.21, "bond_order": 0.83, "charge": -0.43, "hydrogen_bonds_accepted": 0}, {"atoms": "Ga6–F10", "group": "F", "length_ang": 1.854, "bond_order": 0.49, "charge": -0.6, "hydrogen_bonds_accepted": 2}]}], "barrier": {"at_25_C_kJ_per_mol": {"ωB97M-V": 54.7, "PBE0-D3(BJ)": 57.0, "r²SCAN-D4": 51.7, "LC-ωPBE-D3(BJ)": 60.9, "ωB97M-V in C-PCM": 38.2}, "range_over_the_methods_kJ_per_mol": 22.7, "that_range_as_percent_of_ωB97M-V's_barrier": 42, "by_ωB97M-V_it_runs": "from intermediate 1 to saddle 2", "its_parts_by_ωB97M-V_kJ_per_mol": {"energy_in_a_vacuum": 31.3, "the_continuum": 27.5, "zero_point_energy": -5.8, "thermal_enthalpy": -2.0, "minus_T_times_entropy": 3.6}, "the_same_rise_by_the_structures'_B3LYP-D4_kJ_per_mol": 58.6}, "rates": [{"celsius": 25, "barrier_by_ωB97M-V_kJ_per_mol": 54.7, "log10_of_the_rate_per_second_with_1_mol_per_L_of_etchant": {"ωB97M-V": 3.2, "PBE0-D3(BJ)": 2.8, "r²SCAN-D4": 3.7, "LC-ωPBE-D3(BJ)": 2.1, "ωB97M-V in C-PCM": 6.1}}, {"celsius": 80, "barrier_by_ωB97M-V_kJ_per_mol": 57.7, "log10_of_the_rate_per_second_with_1_mol_per_L_of_etchant": {"ωB97M-V": 4.3, "PBE0-D3(BJ)": 3.9, "r²SCAN-D4": 5.2, "LC-ωPBE-D3(BJ)": 2.1, "ωB97M-V in C-PCM": 7.1}}], "net_reaction": {"about": "That bond's reaction with the neutral reagent, between separate molecules in the continuum with no explicit water, each at 1 mol/L but for water, which is pure. The form of [OH][Ga]([OH])(<-[OH2])[NH][Ga](<-[OH2])([Cl])[Cl] that is used has NH₂(Ga)(Ga) and OH(Ga) in place of the named form's NH(Ga)(Ga) and OH₂(Ga), since none was found that is clearly lower by ωB97M-V. The form of [NH2][Ga]([OH])([OH])<-[OH2] that is used has NH₃(Ga) and OH(Ga) in place of the named form's NH₂(Ga) and OH₂(Ga), since none was found that is clearly lower by ωB97M-V. Against eight measured equilibria, ωB97M-V's net reactions are 28 kJ/mol (109%) too favourable for the four in which HF replaces a borate's OH, and 6 (47%) off on average for the rest. Against the NBS tables (Wagman et al., J. Phys. Chem. Ref. Data 11, Suppl. 2, 1982), ωB97M-V in SMD hydrates a lone HF 14 kJ/mol (43%) too weakly, and a water 4 kJ/mol (16%) too strongly, which by itself makes the side with HF too high.", "smiles": "F + [OH][Ga]([OH])(<-[OH2])[NH][Ga](<-[OH2])([Cl])[Cl] >> [NH2][Ga]([OH])([OH])<-[OH2] + [OH2]->[Ga]([F])([Cl])[Cl]", "free_energy_at_25_C_kJ_per_mol": {"ωB97M-V": -36.0, "PBE0-D3(BJ)": -27.5, "r²SCAN-D4": -35.8, "LC-ωPBE-D3(BJ)": -31.9, "CCSD(T)": -33.9, "ωB97M-V in C-PCM": -27.8}, "energy_without_thermal_terms_by_ωB97M-V_kJ_per_mol": -17.2}, "starts_in_the_search": 11937, "series": ["MCl₂(H₂O)–NHM(OH)₂(H₂O), in which what changes is the element M", "GaCl₂(H₂O)–NHGa(OH)₂(H₂O) with each etchant"], "structures_ang": {"the separate cluster": ["O -0.806 2.817 0.731", "Ga -0.280 1.371 -0.249", "O -0.263 1.582 -2.064", "O 1.573 0.936 0.286", "N -1.221 -0.248 0.352", "Ga -0.305 -1.973 0.116", "O 1.441 -1.564 0.618", "Cl -1.197 -3.506 1.437", "Cl -0.451 -2.572 -2.010", "H -0.575 3.653 0.298", "H -0.007 0.766 -2.522", "H -2.130 -0.288 -0.125", "H 1.878 1.396 1.087", "H -1.442 -0.135 1.349", "H 2.116 -2.152 0.248", "H 1.670 -0.081 0.448"], "the reactants' complex": ["O -2.809 0.630 -1.896", "Ga -1.512 0.760 -0.602", "O -1.845 2.097 0.614", "O -1.511 -0.851 0.466", "N 0.288 0.743 -1.394", "Ga 0.858 -0.956 -2.175", "O 0.311 -2.198 -0.902", "Cl -0.178 -1.268 -4.114", "Cl 3.056 -1.003 -2.453", "F -0.555 -0.748 2.699", "O 1.679 -1.595 1.470", "O 2.146 1.111 0.872", "O 0.053 1.837 2.576", "H -2.511 0.105 -2.655", "H -1.990 2.954 0.186", "H -0.934 -1.528 0.007", "H -1.131 -0.779 1.449", "H 0.971 0.983 -0.649", "H 0.356 1.484 -2.100", "H 0.273 -3.114 -1.218", "H 0.898 -1.334 2.015", "H 1.277 -1.902 0.627", "H 2.110 0.142 1.051", "H 1.468 1.474 1.489", "H -0.147 0.882 2.744", "H -0.620 2.073 1.893"], "saddle 1": ["O -1.754 1.982 -1.522", "Ga -1.043 1.170 -0.023", "O -1.323 2.118 1.554", "O -1.684 -0.563 0.258", "N 0.926 1.099 -0.191", "Ga 1.704 -0.103 -1.526", "O 1.076 -1.809 -1.865", "Cl 0.935 0.941 -3.420", "Cl 3.921 0.130 -1.623", "F 2.037 -1.388 0.627", "O 0.036 -1.503 1.879", "O -0.088 0.640 3.437", "O -1.585 -1.931 -2.171", "H -1.183 1.812 -2.289", "H -2.264 2.221 1.762", "H -1.732 -1.062 -0.590", "H -0.700 -1.215 1.206", "H 1.324 0.851 0.720", "H 1.255 2.049 -0.395", "H 1.278 -2.324 -1.066", "H 0.057 -0.743 2.538", "H 1.002 -1.463 1.301", "H 0.769 1.056 3.615", "H -0.548 1.247 2.790", "H -0.590 -1.892 -2.125", "H -1.827 -1.319 -2.882"], "intermediate 1": ["O -0.052 -0.191 -3.214", "Ga 0.154 -0.543 -1.413", "O -0.370 -2.256 -0.909", "O 1.874 -0.291 -0.726", "N -0.936 0.849 -0.532", "Ga -2.759 0.442 -0.015", "O 2.393 2.335 -0.326", "Cl -3.985 2.267 0.184", "Cl -3.681 -1.010 -1.400", "F -2.701 -0.338 1.643", "O 1.580 -0.707 1.994", "O 0.613 1.905 1.813", "O -0.717 -2.256 1.777", "H 0.338 -0.886 -3.763", "H -1.195 -2.523 -1.341", "H 1.786 -0.620 1.032", "H 2.542 -0.820 -1.187", "H -0.963 1.654 -1.168", "H 3.322 2.442 -0.073", "H 2.289 1.367 -0.525", "H 1.262 2.212 1.142", "H 0.775 -1.278 2.006", "H -0.443 1.188 0.315", "H 0.928 0.995 2.024", "H -0.607 -2.328 0.792", "H -1.446 -1.610 1.871"], "saddle 2": ["O -0.459 -1.095 1.373", "Ga -1.239 -0.415 -0.177", "O -0.019 0.930 -0.923", "O -2.633 0.729 0.297", "N -1.266 -1.674 -1.556", "Ga 1.914 -2.353 -1.627", "O 1.770 -0.556 -2.051", "Cl 4.110 -2.740 -1.363", "Cl 1.171 -3.757 -3.163", "F 1.239 -2.806 0.015", "O 1.032 0.614 2.776", "O 0.699 2.624 0.944", "O -1.978 3.087 1.383", "H 0.164 -1.788 1.079", "H 0.752 0.433 -1.353", "H -3.334 0.266 0.780", "H 1.926 0.243 2.799", "H -1.589 -2.604 -1.290", "H 2.647 -0.157 -2.159", "H 0.338 1.593 -0.249", "H 0.486 -0.050 2.260", "H -0.226 2.913 1.139", "H 0.903 1.969 1.659", "H -2.374 3.772 0.825", "H -1.769 -1.399 -2.400", "H -2.267 2.220 0.979"], "the products' complex": ["O -1.702 0.027 -0.929", "Ga -0.869 1.441 -0.069", "O -1.908 1.927 1.388", "O -0.384 2.797 -1.236", "N 0.906 0.825 0.587", "Ga -0.032 -2.913 0.605", "O -0.034 -2.103 -1.034", "Cl -1.992 -3.766 1.189", "Cl 1.587 -4.413 0.700", "F 0.343 -1.665 1.924", "O 1.608 1.811 -2.889", "O 2.136 -0.673 -1.651", "O -1.699 -0.188 3.159", "H -2.504 -0.251 -0.462", "H -1.602 2.753 1.792", "H -1.139 3.130 -1.743", "H 0.797 0.046 1.252", "H 1.420 1.576 1.056", "H 1.383 -1.295 -1.439", "H -1.785 0.591 2.558", "H 1.822 0.944 -2.488", "H 0.887 2.176 -2.321", "H -1.006 -0.736 2.745", "H 2.952 -1.162 -1.473", "H 1.492 0.467 -0.186", "H -0.678 -1.344 -1.033"]}, "run_times": ["search by a learned potential (OrbMol-v2) plus a model of solvation (26 atoms): 819 s on 32 vCPUs (AMD EPYC).", "convergence of saddles, with the descents to their ends, by B3LYP-D4 in C-PCM water, in PySCF, 2 runs (26 atoms): 1,069 to 1,238 s each on 16 vCPUs (AMD EPYC, Intel Xeon).", "relaxation of the lowest candidates by B3LYP-D4 in C-PCM water, in PySCF, 3 runs (26 atoms): 535 to 822 s each on 16 vCPUs (AMD EPYC, Intel Xeon).", "search by a learned potential (OrbMol-v2) plus a model of solvation, 10 runs (10 to 26 atoms): 32 to 987 s each on 16 vCPUs (AMD EPYC, Intel Xeon).", "vibrations by B3LYP-D4 in C-PCM water, in PySCF, 5 runs (26 atoms): 714 to 1,254 s each on 32 vCPUs (AMD EPYC, Intel Xeon).", "def2-TZVPD single points in PySCF, in four functionals in SMD water, and in ωB97M-V also in C-PCM and a vacuum, 5 runs (26 atoms): 751 to 851 s each on 8 vCPUs (AMD EPYC).", "relaxation of the lowest candidates by B3LYP-D4 in C-PCM water, in PySCF (16 atoms): 287 s on 8 vCPUs (AMD EPYC).", "vibrations by B3LYP-D4 in C-PCM water, in PySCF (16 atoms): 391 s on 16 vCPUs (AMD EPYC).", "relaxation of the lowest candidates by B3LYP-D4 in C-PCM water, in PySCF, 4 runs (2 to 11 atoms): 12 to 157 s each on 4 vCPUs (AMD EPYC, Intel Xeon).", "vibrations by B3LYP-D4 in C-PCM water, in PySCF, 4 runs (2 to 11 atoms): 7 to 186 s each on 4 vCPUs (AMD EPYC, Intel Xeon).", "search by a learned potential (OrbMol-v2) plus a model of solvation, 2 runs (2 to 7 atoms): 11 to 201 s each on 4 vCPUs (AMD EPYC).", "def2-TZVPD single points in PySCF, in four functionals in SMD water, and in ωB97M-V also in C-PCM and a vacuum, 5 runs (2 to 16 atoms): 11 to 517 s each on 4 vCPUs (AMD EPYC, Intel Xeon)."]}